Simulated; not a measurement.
{"formula": "ZrBi2", "space_group": "I4/mcm", "property": "optical response and colour of a metal", "method": {"name": "r²SCAN+rVV10", "program": "dft", "known_error": "In our tests on 21 metals, its reflectance near 633 nm missed the measured one by 4 percentage points in the median, but by 19 to 28 in copper, TiN and AuAl₂, and in an earlier test by 38 in VN."}, "notes": ["The spectrum is that of independent particles, without local fields or spin–orbit coupling. The free electrons' damping isn't calculated, but taken as 0.1 eV. The transitions between bands are smeared by 0.1 eV, and their lifetimes, which would smooth peaks and dips, are left out.", "A reflectance is a flat surface's at normal incidence, and the colour is that of its mirror reflection in daylight. They and ε are means over polarisations. The film is free-standing and has that mean ε, and the sunlight is AM1.5G. The sphere is far smaller than the wavelength, and a value for a range is a mean over photon energy. The dip is the lowest clear local minimum from 390 to 750 nm, and its place is only rough.", "The lowest plasmon is taken as the first energy at which ε₁ rises through zero with an ε₂ under 2, or under 5 if that zero is sharp. The strongest peak of energy loss can lie far higher. Over 8 eV ε₁ often grazes zero, so the plasmon can be many eV wide, and another zero could have counted. Its energy hasn't been tested against measurement."], "caution": "The crystal's structure or ground state is in some doubt; see the notes after the results.", "values": {"unscreened_plasma_energy_of_free_electrons_eV": 2.0, "least_unscreened_plasma_energy_over_polarisations_eV": 1.76, "polarisation_of_plasmon_and_onset": "along c", "lowest_plasmon_eV": 16.57, "interband_onset_eV": null, "reflectance_percent": {"450 nm": 56, "550 nm": 58, "633 nm": 58, "650 nm": 57}, "permittivity_at_633_nm": {"ε1": 11, "ε2": 32}, "dip_in_reflectance": {"wavelength_nm": 410, "reflectance_percent": 54}, "interband_ε2": {"0.5 eV": 33, "0.75 eV": 40, "1 eV": 31, "1.25 eV": 33, "1.5 eV": 31, "2 eV": 33, "3 eV": 21, "5 eV": 9.9}, "colour_CIELAB": {"L*": 80, "a*": 1, "b*": 2, "C*": 2}, "sunlight_absorbed_by_an_opaque_piece_percent": 43, "daylight_through_a_10_nm_film_percent": 15, "width_of_hyperbolic_range_eV": 0.0, "absorption_of_a_small_sphere_in_water_um2_per_um3": {"400 to 700 nm": 9.5, "700 to 1350 nm": 3.1}, "mean_interband_ε2_from_800_to_2500_nm": 34}, "structure": {"cell": {"a": 7.096, "c": 6.27}, "sites": [["Zr", "4a", 0, 0, 0.25], ["Bi", "8h", 0.1518, 0.6518, 0]], "relaxed_in": "r²SCAN+rVV10", "starting_structure": "a calculated one from the Alexandria database"}, "ground_state": {"method": "r²SCAN+rVV10", "program": "dft", "energy_above_hull_meV_per_atom": 6, "magnetic_order": "none"}, "notes_on_the_results": {"notes": ["The free electrons' plasma energy is 2.00 eV (1.8 across c and 2.4 along c). The plasmon is given for light polarised along c, where the crystal conducts best. That polarisation's ε₁ first rises through zero at 0.29 eV, but with an ε₂ of 78 that is too damped to count as a plasmon. The lowest zero that is sharp, or has little loss, is the plasmon at 16.57 eV.", "Up to 8 eV, the mean ε₂ of the transitions between bands has local peaks of 43 at 0.7 eV and 4.5 at 7.1 eV. For light polarised along c, the ε₂ of the transitions between bands is already over 1 at 0.3 eV, the lowest energy that is looked at, so no onset is given. A clear window, in which it stays under 1 just above the plasmon, is looked for only where the plasmon lies under 5 eV.", "At 633 nm, depending on the polarisation, it reflects 56% across c and 61% along c, a contrast of 4 points by the unrounded values.", "The absorption of a small sphere of it in water has no strong, clear peak between 0.5 and 5 eV, but rises to 47 μm² per μm³ by 5 eV. The sphere's plasmon needs ε₁ near −3.5 and a small ε₂.", "From 2.02 eV to 2.51 eV, ε₁ is negative for one polarisation and positive for another, and that is the widest of several such stretches. But to count as hyperbolic it has to be larger in size than ε₂ in both, and no such range is 0.05 eV wide. Within that stretch it comes nearest at 2.28 eV, where ε is 6.5 + 29i across c and −3.0 + 24i along c.", "The remaining notes are on the crystal's structure and ground state.", "The crystal lies 6 meV per atom above another structure of this formula, one from the Materials Project in space group Pnnm.", "Spin–orbit coupling takes the ground state's density of states at the Fermi level from 0.21 to 0.34 per eV per atom."]}, "run_times": {"this_property": ["r²SCAN+rVV10 single point with independent-particle optics (6 atoms, 360 k-points, 97 bands, k·p interpolation between the k-points): 59 s on 4 vCPUs (AMD EPYC)."]}}